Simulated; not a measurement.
{"formula": "Cu2HgSiTe2Se2", "space_group": "C2", "property": "electronic permittivity and Born charges", "method": {"name": "HSE06 perturbation theory, with the ions held, on the structure from r²SCAN+rVV10", "program": "dft", "known_error": "In our tests of HSE06 on 19 crystals without moments, the electronic permittivity was typically 2% from the measured one, and at worst 35% too low."}, "notes": ["The structure's stability wasn't tested in HSE06.", "The values leave out spin–orbit coupling.", "The remaining notes are on the crystal's structure and ground state.", "r²SCAN+rVV10 puts Cu's and Ag's filled d levels too high, so such a compound's gap is typically 0.6 to 1.1 eV too narrow, and can close."], "caution": "Some of these results are doubtful; see the notes after them.", "values": {"electronic_permittivity": null, "refractive_index": null, "principal_refractive_indices": null, "birefringence": null, "reflectance_below_the_gap": null, "electronic_polarisability_Å3_per_formula_unit": null, "electronic_permittivity_tensor": null, "born_charges_e": null}, "structure": {"cell": {"a": 12.661, "b": 5.932, "c": 5.909, "beta": 116.7}, "sites": [["Cu", "4c", 0.2499, 0, 0.2774], ["Hg", "2a", 0, 0.507, 0], ["Si", "2b", 0, 0.0332, 0.5], ["Te", "4c", 0.1391, 0.7859, 0.8607], ["Se", "4c", 0.1297, 0.2366, 0.4011]], "relaxed_in": "r²SCAN+rVV10", "starting_structure": "a calculated one from the Open Quantum Materials Database"}, "ground_state": {"method": "r²SCAN+rVV10", "program": "dft", "energy_above_hull_meV_per_atom": 31, "magnetic_order": "none"}, "notes_on_the_results": {"notes": ["The numbers that follow are only as calculated, and are too unsure to count as results. The response to a field didn't converge with the k-points of our usual mesh, and no finer one was run.", "Electronic permittivity ε∞, with the ions held: 9.22 along b, and from 8.86 to 9.08 in the plane of a and c, with a mean of 9.05. Well below the gap and above the vibrations, the mean gives a refractive index of 3.009, and the birefringence is 0.061.", "Born charges in e, as means over directions: Cu +0.91, Hg +2.84 (principal values +2.22, +3.13 and +3.16), Si +2.40, Te −1.44 (principal values −2.23, −1.24 and −0.84), Se −2.10 (principal values −3.09, −1.88 and −1.32).", "Where the gap without exact exchange is narrow or closed, as it is here, HSE06's electronic permittivity can be far off."]}, "run_times": {"this_property": ["HSE06 single point (8 atoms, 48 k-points): 34 s on 16 vCPUs (AMD EPYC).", "HSE06 DFPT permittivity and Born charges with their ground state (8 atoms, 48 k-points): 18 min on 16 vCPUs (AMD EPYC).", "Together these used 4.9 vCPU-hours."]}}